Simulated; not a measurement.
{"step": "acac* → CH3C(O)CHC(CH2)O* + H*", "abbreviations": {"acac": "acetylacetonate, C5H7O2"}, "face": "Mo(321)", "about": "Part of a network of reactions for the thermal atomic layer deposition of Mo on itself. The slab was cut from the crystal at rev-vdW-DF2's lattice (a = 3.149 Å), and is 8.2 Å thick, with its lowest 45% of atoms held. It has narrow (110) terraces, between close-packed steps. In rev-vdW-DF2's tests of this slab with Cl, CO and an adatom, a finer k-mesh than the energies' moved an energy of adsorption by up to 0.02 eV (0.9%), a wider cell (where the site was the same) by 0.010 eV (0.5%), and more held layers by 0.007 eV (0.4%), where the percentages are of those energies' mean size.", "method": "Plane-wave PAW DFT in our DFT code. rev-vdW-DF2 made the structures and vibrations, from starts that learned potentials proposed, and r²SCAN+rVV10, optB88-vdW and RPBE are single points on those structures. optB88-vdW is close kin to rev-vdW-DF2, so their agreement shows little, and RPBE has no dispersion, so it binds large fragments too weakly. A star marks what is adsorbed. Each fragment is alone in its cell on a clean face, where a film that grows is crowded and rough. Energies are electronic, with no zero-point energy unless they say so. The slab is Mo66, with its lowest 30 atoms held, in a cell of 1.11 nm² by 25 Å, with a dipole correction. Its k-mesh is 2×2 shifted for structures and 3×3 for energies, which are extrapolated from a Gaussian smearing of 0.2 eV. Each energy had a search for lower electronic states. rev-vdW-DF2's also tested for a magnet, and the other methods have spin only where it found one. Wavenumbers are with the slab held still, so by the reduced mass the stretch of a bond to one of its atoms is too low, by up to about half where that atom is much the lighter. Reactants and products are each at their lowest found, and apart, from runs that aren't among those timed here. Atoms count as bonded within 1.22 times the sum of their covalent radii plus 0.1 Å, and hollows of different stacking aren't told apart.", "search": "The learned potential PET-MAD began 18 scans and 40 guesses with the bonds half made, and refined the lowest, which it also tried at 24 other places. Another learned potential climbed from 32 copies of the lowest tops. DFT tried 3 of the lowest paths, and a lower one may exist. Moves between sites and conformers are taken to be faster than the step. One calculator jumped between all these structures, which is the likely cause of any warning on its trajectory's energy.", "known_errors": ["Against 15 barriers of small molecules on Ru, Rh, Ir and NiAl, derived from measurements (three are those of functionals that match molecular beams, one of them RPBE), the mean absolute error was 0.41 eV (46% of the mean size) in rev-vdW-DF2, 0.50 (55%) in r²SCAN+rVV10, 0.35 (39%) in optB88-vdW and 0.16 (18%) in RPBE. On average rev-vdW-DF2 put the 7 from the gas 0.56 eV (77%) too low, the 5 splittings on the surface 0.29 eV (31%) too low and the 3 recombinations 0.28 eV (22%) too high. In rev-vdW-DF2, 29 differences between them of over 0.2 eV (0.87 on average) were 58% off, and 86% had the right sign. So rev-vdW-DF2 missed our pass mark (0.2 eV and 25%, with differences under 50% off and 85% right in sign). RPBE met it. Trends between faces are barely tested. No measured case had a halogen, a precursor or a large ligand, or was on Mo or a silicide.", "A random 162 steps were searched again on PET-MAD alone, about three times as hard and from another seed. In rev-vdW-DF2 its top was over 0.1 eV lower (about 14% of a typical barrier) in 24, and that much higher in 11. Only 10 of the lower ones were converged saddles that lead to the products, and those were at most 0.5 eV lower.", "As a test of the program alone, VASP made r²SCAN+rVV10 single points on the same structures for 1099 steps of smaller fragments without spin. Its barriers differed from our DFT code's by a mean 0.004 eV (0.6% of their mean size), and by at most 0.03."], "outcome": "The top is a saddle that was converged on DFT's forces, with a negative curvature along its mode. DFT relaxations from its two sides gave the structures before and after it. Those could stop at 0.05 eV/Å, so either may be a shelf and no true minimum.", "top_above_the_reactants_eV": {"rev-vdW-DF2": 0.38, "r²SCAN+rVV10": 0.36, "optB88-vdW": 0.42, "RPBE": 0.53, "range": "0.17 eV, 40% of their mean size (0.06 eV without RPBE)"}, "reaction_energy_eV": {"rev-vdW-DF2": -0.64, "r²SCAN+rVV10": -0.77, "optB88-vdW": -0.58, "RPBE": -0.47, "range": "0.30 eV, 49% of their mean size (0.19 eV without RPBE)", "signs": "agree"}, "rates": {"about": "By transition-state theory, at kT/h over the highest in free energy of the top and the two sides, with no tunnelling, diffusion or count of equivalent paths. Where two fragments meet, a constant is per site, and is to be multiplied by both coverages. The adsorbate's atoms vibrate harmonically on a rigid slab, with imaginary modes and those under 50 cm⁻¹ raised to that, which understates the entropy of what is loosely bound.", "°C": [200, 300, 400], "forward": {"rev-vdW-DF2_zero_point_change_to_the_top_eV": -0.12, "rev-vdW-DF2_prefactor_over_the_top_at_300_°C_per_s": "6.3e+12", "log10_rate_constant_per_s": {"rev-vdW-DF2": [10.0, 10.5, 10.9], "r²SCAN+rVV10": [10.1, 10.6, 11.0], "optB88-vdW": [9.6, 10.2, 10.6], "RPBE": [8.4, 9.2, 9.8], "range": [1.7, 1.4, 1.2], "range_without_RPBE": [0.5, 0.4, 0.4]}}, "backward": {"rev-vdW-DF2_zero_point_change_to_the_top_eV": 0.01, "rev-vdW-DF2_prefactor_over_the_top_at_300_°C_per_s": "1.8e+13", "log10_rate_constant_per_s": {"rev-vdW-DF2": [2.2, 4.2, 5.6], "r²SCAN+rVV10": [1.0, 3.2, 4.7], "optB88-vdW": [2.4, 4.3, 5.7], "RPBE": [2.4, 4.3, 5.7], "range": [1.4, 1.1, 1.0], "range_without_RPBE": [1.4, 1.1, 1.0]}}}, "in_rev-vdW-DF2": {"apart": {"acac*": "C to 1 Mo; O to 2 Mo (×2); C to 2 Mo (×2)", "CH3C(O)CHC(CH2)O*": "C to 2 Mo (×3); C to 1 Mo; O to 2 Mo (×2)", "H*": "H to 2 Mo"}, "along_the_path": {"before": {"eV_against_the_top_on_the_structures_mesh": -0.19, "parting_C1–H2_Å": 1.15, "bonded": "C to 1 Mo (×2); H to 1 Mo; C to 2 Mo; O to 2 Mo (×2)"}, "top": {"eV_against_the_top_on_the_structures_mesh": 0.0, "parting_C1–H2_Å": 1.46, "bonded": "C to 1 Mo (×4); H to 1 Mo; O to 2 Mo (×2)"}, "after": {"eV_against_the_top_on_the_structures_mesh": -0.54, "parting_C1–H2_Å": 2.29, "bonded": "C to 1 Mo (×4); H to 3 Mo; O to 2 Mo (×2)"}}, "at_the_top": {"bonds_to_the_slab_Å": {"C1–Mo(s)": [2.4], "H2–Mo(s)": [1.85], "C5–Mo(s)": [2.38], "O6–Mo(s)": [2.17, 2.18], "C7–Mo(s)": [2.43], "C9–Mo(s)": [2.65], "O14–Mo(s)": [2.12, 2.2]}, "own_bonds_Å": {"C1–C5": 1.45, "C5–O6": 1.39, "C5–C7": 1.46, "C7–C9": 1.4, "C9–C10": 1.5, "C9–O14": 1.37}, "bader_charge_e": -1.61, "bader_charges_e": {"C1": -0.13, "C5": 0.36, "O6": -1.09, "C7": -0.15, "C9": 0.45, "C10": 0.02, "O14": -1.12}, "work_function_eV": {"clean": 4.45, "with_it": 4.03}, "d_band_centre_of_the_bonded_atoms_when_clean_eV": -0.17, "largest_move_of_a_slab_atom_Å": 0.16, "wavenumbers_cm-1": "933i 78 110 151 180 188 231 256 282 330 364 404 418 485 488 505 562 641 759 812 844 883 980 991 1048 1058 1108 1208 1241 1285 1350 1386 1410 1420 1475 1582 2911 2971 2984 3027 3064 3069", "structure_Å": "C1 0.00 0.00 1.64; H2 -0.87 0.27 0.50; H3 -0.32 0.89 2.19; H4 -0.50 -0.92 1.96; C5 1.44 -0.11 1.49; O6 2.16 1.08 1.57; C7 2.09 -1.39 1.75; H8 1.43 -2.20 2.08; C9 3.47 -1.62 1.90; C10 3.95 -2.78 2.72; H11 4.95 -3.12 2.40; H12 3.26 -3.63 2.65; H13 4.02 -2.46 3.78; O14 4.38 -0.62 1.67; Mo(s) 0.52 0.05 -0.70; Mo(s) 1.59 2.53 0.05; Mo(s) 3.66 0.69 0.06; Mo(s) 2.57 -1.82 -0.59; Mo(s) 5.57 -1.28 0.04"}}, "run_times": ["a search for a fragment's poses with the learned potential PET-MAD (80 atoms): 664 s on 16 vCPUs (Intel Xeon).", "a search for a step's saddles with the learned potential PET-MAD (80 atoms): 699 s on 16 vCPUs (AMD EPYC).", "rev-vdW-DF2 search for a saddle and its ends in our DFT code, with the learned potential PET-MAD choosing the steps, 2 runs (80 atoms): 385 to 712 s each on 16 vCPUs (AMD EPYC).", "rev-vdW-DF2 relaxation of a slab in our DFT code (66 atoms): 29 s on 16 vCPUs (AMD EPYC).", "rev-vdW-DF2 single point on a slab in our DFT code, with a search for lower electronic states, 3 runs (66 to 80 atoms): 16 to 411 s each on 16 vCPUs (AMD EPYC).", "r²SCAN+rVV10 single point on a slab in our DFT code, with a search for lower electronic states, 2 runs (66 to 80 atoms): 117 to 197 s each on 16 vCPUs (AMD EPYC).", "optB88-vdW single point on a slab in our DFT code, with a search for lower electronic states, 2 runs (66 to 80 atoms): 36 to 101 s each on 16 vCPUs (AMD EPYC, Intel Xeon).", "RPBE single point on a slab in our DFT code, with a search for lower electronic states, 2 runs (66 to 80 atoms): 34 to 67 s each on 16 vCPUs (AMD EPYC).", "searches for saddles and their ends with a learned potential, and not DFT (80 atoms): 23 s on one shared H100.", "rev-vdW-DF2 force constants of an adsorbate by finite differences in our DFT code, 3 runs (80 atoms): 801 to 1,723 s each on 16 vCPUs (Intel Xeon)."]}